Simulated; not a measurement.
{"formula": "BaCuTe2O7", "space_group": "Ama2", "property": "surface energy and band edges", "of": {"face": "(1 2 0)", "terminations": ["half a plane of Cu2O, with Ba at 0.76 Å beneath it as cut", "half a plane of Cu2O, with Ba at 0.76 Å beneath it as cut"]}, "method": {"name": "r²SCAN on a slab", "program": "dft"}, "notes": ["The cut leaves half of one plane on each side, and a face that ends in a whole plane can have very different values.", "The cut breaks 8.7 Ba–O (2.77 to 2.99 Å), 7.3 Cu–O (1.94 to 2.35 Å) and 1.5 Te–O (1.99 Å) bonds per nm², for the two new faces together.", "The slab's two sides end in the same planes, but their atoms may lie differently, so its energy and stress are their means, and any pair of numbers has one for each.", "The slab is bare and stoichiometric. A learned potential (PET-OMat) chose its cut and starting positions, from which r²SCAN relaxed it, with its middle held.", "The values leave out spin–orbit coupling.", "The remaining notes are on the crystal's structure and ground state.", "r²SCAN can choose the wrong magnetic order, or give one to a crystal that really has none."], "caution": "Some of these results are doubtful; see the notes after them.", "structure": {"cell": {"a": 5.492, "b": 15.6, "c": 7.226}, "sites": [["Ba", "4b", 0.25, 0.2094, 0], ["Cu", "4b", 0.25, 0.1317, 0.4908], ["Te", "4b", 0.25, 0.4224, 0.7407], ["Te", "4b", 0.25, 0.4289, 0.2448], ["O", "4a", 0, 0, 0.1331], ["O", "4b", 0.25, 0.3665, 0.4991], ["O", "4b", 0.25, 0.4811, 0.9738], ["O", "8c", 0.0023, 0.3435, 0.8109], ["O", "8c", 0.0073, 0.1449, 0.6879]], "relaxed_in": "r²SCAN", "starting_structure": "a measured one from the Crystallography Open Database", "slab": {"atoms": 220, "thickness_A": 22.5, "surface_cell": {"a": 7.23, "b": 19.08, "gamma": 90.0}}}, "values": {"mean_surface_energy_J_per_m2": null, "ionisation_energy_eV": null, "electron_affinity_eV": null}, "ground_state": {"method": "r²SCAN", "program": "dft", "energy_above_hull_meV_per_atom": 0, "magnetic_order": "antiferromagnetic"}, "notes_on_the_results": {"notes": ["The slab, or the cell that it's set against, may not have kept the crystal's state of spins and orbitals, since the slab has under a quarter of that cell's gap. So its figures are unreliable, and none is given as a value.", "The remaining notes are on the crystal's structure and ground state.", "Without a U, the gap in r²SCAN of a compound with moments on an open d shell can be several times too narrow."], "on_the_method": {"known_error": "None applies, since it gives no value."}}, "run_times": {"this_property": ["The learned potential PET-OMat, first guess at the structure, which DFT may not use (44 atoms): 9 s on 4 vCPUs (AMD EPYC).", "The learned potential PET-OMat, screening and relaxations of candidate slabs, 5 runs: from 8 s (at most 96 atoms) to 11 min (at most 200 atoms, 7 faces) on 16 vCPUs (AMD EPYC), summing to 23 min.", "r²SCAN relaxation in a fixed cell, 10 runs (spin-polarised, cell with vacuum): from 1.9 min (88 atoms, 6 k-points, 6 steps) to 50 min (132 atoms, 10 k-points, 11 steps) on 16 vCPUs (Intel Xeon), summing to 2.3 h.", "r²SCAN relaxation in a fixed cell, 2 runs (220 atoms, 10 k-points, spin-polarised, cell with vacuum, 8 steps): 26 to 35 min each on 32 vCPUs (Intel Xeon).", "r²SCAN single point, 16 runs (spin-polarised): from 26 s (44 atoms, 24 k-points) to 12 min (44 atoms, 360 k-points) on 16 vCPUs (Intel Xeon), summing to 55 min.", "r²SCAN single point, 6 runs (spin-polarised, cell with vacuum): from 8.9 min (132 atoms, 35 k-points) to 35 min (220 atoms, 24 k-points) on 32 vCPUs (Intel Xeon), summing to 2.0 h.", "r²SCAN single point with band energies, 4 runs (spin-polarised): from 28 s (44 atoms, 18 k-points, bands at 1 k-point) to 36 min (132 atoms, 12 k-points, bands at 17 k-points, cell with vacuum) on 16 vCPUs (Intel Xeon), summing to 58 min.", "r²SCAN single point with band energies, 2 runs (220 atoms, 24 k-points, bands at 11 k-points, spin-polarised, cell with vacuum): 27 to 30 min each on 32 vCPUs (Intel Xeon).", "HSE06 single point with band energies (44 atoms, 18 k-points, bands at 3 k-points, spin-polarised): 2.6 min on 32 vCPUs (AMD EPYC).", "HSE06 single point, 3 runs (88 atoms, 4 k-points, spin-polarised, cell with vacuum): 7.2 to 8.0 min each on 16 vCPUs (Intel Xeon), summing to 23 min.", "Together these used 207 vCPU-hours.", "These runs were for 6 cuts of its faces together."]}}